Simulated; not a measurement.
{"formula": "MnSeS", "space_group": "R3m", "property": "lattice thermal conductivity", "of": {"temperature_K": 600}, "method": {"name": "the phonons' Boltzmann equation with three-phonon, four-phonon and isotope scattering but none by spins, and wave-like tunnelling between branches, on forces from r²SCAN+rVV10", "program": "The DFT code, phono3py 4.13 and FourPhonon 1.3, with our own scripts for the force constants", "known_error": "In our test of r²SCAN+rVV10 near 300 K on 14 crystals of layers or chains, and none of molecules, it was typically a factor of 1.4 from the measured value, and mostly too high. None of those was a metal or a magnet, or held hydrogen."}, "notes": ["Se and S are ordered here on sites with like surroundings, over which a real sample may mix them at random. The conductivity is the ordered model's. Scattering by disorder is left out, so the disordered alloy's may be several times lower, above all where it mixes unlike masses.", "The conductivity is a mean over directions, for the perfect lattice as it is at 0 K, whether or not that survives to this temperature.", "The force constants were fitted to the forces in 62 randomly displaced supercells, without the long-range forces of Born charges, for which the crystal's gap in r²SCAN+rVV10 is too narrow.", "Across weak bonds the value is the least sure: in three layered crystals, other random supercells moved it by 11 to 24%, and the ratio of the best direction to the worst by up to 37%.", "The strongest bonds set the cubic forces' share, which says little of a loosely held atom.", "The carriers' medians are weighted by the heat that each mode carries, and that of the free path needn't be the product of the other two. These medians follow whichever modes still carry the heat, so more scattering can raise them.", "The carriers' speed along a direction is only its part that way, and the figures that name no direction are of the mean.", "Branches are counted from the lowest at each wavevector.", "The phonons' mesh has 6,615 wavevectors, and a listed mode's share of the heat is that of all its equivalent wavevectors together. The modes nearest Γ also stand for the longer waves that the mesh misses, so their shares, and those of the lowest frequencies, depend on the mesh.", "The grains' walls are taken to scatter every phonon. The values by axis within one grain include tunnelling.", "The heat capacity and the diffusivity too are the vibrations' alone.", "Wavevectors q are in the reciprocal axes of the conventional cell.", "The remaining notes are on the crystal's structure and ground state.", "A non-collinear magnetic order, of which none was calculated, may be lower.", "r²SCAN+rVV10 can choose the wrong magnetic order, or give one to a crystal that really has none."], "caution": "Some of these results are doubtful; see the notes after them.", "values": {"conductivity_W_per_m_K": 12, "conductivity_by_axis_W_per_m_K": {"a": 17, "b": 17, "c": 1.1}, "isotopically_pure_conductivity_W_per_m_K": 12, "conductivity_in_100_nm_grains_W_per_m_K": 7.9, "conductivity_by_axis_within_one_100_nm_grain_W_per_m_K": {"a": 12, "b": 12, "c": 0.69}, "frequency_below_which_heat_is_carried_in_100_nm_grains_cm-1": {"50%": 83, "90%": 132}, "percent_of_heat_by_the_lowest_three_branches_in_100_nm_grains": 94, "lattice_thermal_diffusivity_mm2_per_s": 5.7, "isochoric_heat_capacity_MJ_per_m3_K": 2.03, "heat_carriers": {"median_free_path_nm": 33, "median_speed_km_per_s": 2.8, "median_lifetime_ps": 9.4, "percent_of_heat_capacity_that_carries_half_the_heat": 3.9}, "heat_carriers_along_the_best_direction": {"median_speed_km_per_s": 2.4, "median_lifetime_ps": 9.3, "percent_of_heat_capacity_that_carries_half_the_heat": 2.6}, "heat_carriers_along_the_worst_direction": {"median_speed_km_per_s": 1.4, "median_lifetime_ps": 19, "percent_of_heat_capacity_that_carries_half_the_heat": 0.18}, "frequency_below_which_heat_is_carried_cm-1": {"50%": 73, "90%": 125}, "percent_of_heat_by_frequency_cm-1": {"0 to 20": 5, "20 to 40": 15, "40 to 60": 19, "60 to 80": 18, "80 to 100": 19, "100 to 120": 12, "120 to 140": 7, "140 to 160": 1, "over 160": 4}, "percent_of_heat_by_branch": {"1": 24, "2": 35, "3": 37, "4": 1, "5": 1, "6": 0, "7 to 9": 3}, "modes_that_carry_the_most_heat": [{"branch": 3, "at": "q = (1/21, 0, 0)", "equivalent_wavevectors": 6, "frequency_cm-1": 27, "speed_km_per_s": 5.0, "lifetime_ps": 57, "percent_of_heat": 1.9}, {"branch": 3, "at": "q = (0, 1/21, 1/5)", "equivalent_wavevectors": 6, "frequency_cm-1": 28, "speed_km_per_s": 4.9, "lifetime_ps": 65, "percent_of_heat": 1.7}, {"branch": 2, "at": "q = (1/21, 0, 0)", "equivalent_wavevectors": 6, "frequency_cm-1": 17, "speed_km_per_s": 3.1, "lifetime_ps": 110, "percent_of_heat": 1.4}, {"branch": 3, "at": "q = (1/21, 1/21, 1/5)", "equivalent_wavevectors": 12, "frequency_cm-1": 46, "speed_km_per_s": 4.6, "lifetime_ps": 36, "percent_of_heat": 1.3}, {"branch": 3, "at": "q = (1/21, 0, 1/5)", "equivalent_wavevectors": 6, "frequency_cm-1": 28, "speed_km_per_s": 4.9, "lifetime_ps": 50, "percent_of_heat": 1.3}, {"branch": 3, "at": "q = (1/21, 1/21, 2/5)", "equivalent_wavevectors": 12, "frequency_cm-1": 47, "speed_km_per_s": 4.5, "lifetime_ps": 32, "percent_of_heat": 1.0}, {"branch": 2, "at": "q = (1/21, 0, 1/5)", "equivalent_wavevectors": 6, "frequency_cm-1": 18, "speed_km_per_s": 3.1, "lifetime_ps": 98, "percent_of_heat": 1.0}, {"branch": 3, "at": "q = (0, 1/21, 2/5)", "equivalent_wavevectors": 6, "frequency_cm-1": 30, "speed_km_per_s": 4.5, "lifetime_ps": 46, "percent_of_heat": 0.8}], "heat_capacity_weighted_anharmonic_linewidth_percent_of_frequency": 1.1, "cubic_forces_at_classical_thermal_displacements_percent_of_harmonic": 26, "four_phonon_percent_of_heat_carrying_phonons_scattering": 14, "tunnelling_percent_of_conductivity": 0}, "structure": {"cell": {"a": 3.421, "c": 17.693}, "sites": [["Mn", "3a", 0, 0, 0], ["Se", "3a", 0, 0, 0.2501], ["S", "3a", 0, 0, 0.7381]], "relaxed_in": "r²SCAN+rVV10", "starting_structure": "a calculated one from the Alexandria database"}, "ground_state": {"method": "r²SCAN+rVV10", "program": "dft", "energy_above_hull_meV_per_atom": 8, "magnetic_order": "antiferromagnetic"}, "notes_on_the_results": {"notes": ["The forces are those of the antiferromagnetic state that was calculated, at 0 K. Its spins then have less symmetry than the crystal, so the fit averages the force constants over their domains, and misses the harmonic forces by 7.3%. Heat that the spins carry is left out, and so is their scattering of phonons. That scattering would lower the lattice's part, above all where the spins are disordered. In our test at 300 K, MnF₂, MnO and MnTe, and NiO and Fe₂O₃ with a U, came out at 0.7 to 1.4 times their measured conductivities, but Cr₂O₃ at 3.4 times.", "The conductivity would be 25% higher without four-phonon scattering, and 19% lower in the relaxation-time approximation.", "Our own correction for the longest sound waves, which phono3py's mesh samples poorly, gives 4% of the conductivity.", "By the fitted force constants, the lowest optical mode at Γ is 186 cm⁻¹, moving the atoms mostly perpendicular to c, with 51% of its kinetic energy on Se, 29% on S and 20% on Mn; and the lowest mode of the waves that double the cell, at q = (0, 0, 3/2), is 23 cm⁻¹, moving the atoms mostly perpendicular to c, with 48% of its kinetic energy on Se, 33% on Mn and 19% on S. Under 40 cm⁻¹ the fit can be off by tens of cm⁻¹, and can hide a weak instability. A mode can be low because its atoms are heavy, so these shares needn't show which atom is held most loosely.", "A separate calculation of its harmonic spectrum, by frozen waves, found no imaginary mode at its own wavevectors.", "The remaining notes are on the crystal's structure and ground state.", "The crystal's relaxation began in space group Cm with 3 atoms in the primitive cell, and ended within 0.03 Å of the higher symmetry of space group R3m.", "In its magnetic order, a distortion strains the crystal by up to 0.4% and shifts atoms by up to 0.02 Å, which is averaged out in the structure that is given.", "Calculated moments can open a gap as narrow as this crystal's in one that is really a metal, as r²SCAN's do in TaSe₂, though a real gap may also be wider."]}, "run_times": {"this_property": ["Drawing of randomly displaced supercells: 1 s on 4 vCPUs (AMD EPYC).", "r²SCAN+rVV10 single point, 66 runs (spin-polarised): from 33 s (36 atoms, 24 k-points) to 2.5 min (60 atoms, 54 k-points) on 16 vCPUs (AMD EPYC), summing to 66 min.", "phono3py and FourPhonon, phonon Boltzmann transport with three-phonon scattering and randomly sampled four-phonon processes, after a fit of force constants to given forces (3 atoms, 6,615 three-phonon q-points): 6.3 min on 16 vCPUs (Intel Xeon).", "Together these used 19 vCPU-hours."]}}